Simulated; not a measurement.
{"formula": "MnCo2Zn", "space_group": "P4/mmm", "property": "magnetocrystalline anisotropy and orbital moments", "method": {"name": "r²SCAN with spin–orbit coupling, in the projected form, by second variation, summed by tetrahedra", "program": "dft", "known_error": "On 20 ferromagnetic metals in our tests, given their measured structures and orders, it had the measured easy direction for 16 and the anisotropy constant within a factor of two for 10, but another order can reverse its sign. r²SCAN has no unique form for spins that can tilt. On 60 random magnets with small cells, in the DFT code but with smearing, older PAW data and coarser k-meshes, the spin–orbit part in its multicollinear form, which we trust less, differed from the projected form's by a median of 21%, and had the other sign for 6. In the projected form, second variation came within 10% of self-consistent runs for 56 of the 58 of those that had both."}, "notes": ["These values belong to the calculated collinear order, which may well not be the real one, and another order would have others.", "The anisotropy is for 0 K, and includes the dipolar energy. We haven't tested the orbital moments against measurements.", "The remaining notes are on the crystal's structure and ground state.", "r²SCAN puts the magnetic metals Cr, Fe and Co too low in energy beside many of their compounds, so one that has been made can seem unstable, most of all where that element is among its competing phases.", "r²SCAN can give a metal moments that are too large, or that the real one lacks, and can choose the wrong order."], "caution": "The crystal's structure or ground state is in some doubt; see the notes after the results.", "structure": {"cell": {"a": 2.87, "c": 5.625}, "sites": [["Mn", "1a", 0, 0, 0], ["Co", "2h", 0.5, 0.5, 0.2437], ["Zn", "1b", 0, 0, 0.5]], "relaxed_in": "r²SCAN", "starting_structure": "a calculated one from the Alexandria database"}, "values": {"anisotropy_constant_MJ_per_m3": -0.52, "anisotropy_energy_meV_per_magnetic_atom": -0.05, "easy_plane_at_right_angles_to": "c", "direction_is_clear_of_the_k_point_error": true, "orbital_moments_μB": {"spins along c": {"Mn": 0.017, "Co": 0.034}, "spins along a": {"Mn": 0.011, "Co": 0.045}}}, "ground_state": {"method": "r²SCAN", "program": "dft", "energy_above_hull_meV_per_atom": 138, "magnetic_order": "antiferromagnetic", "kind_of_order_is_decided_in_this_method": false}, "notes_on_the_results": {"notes": ["In the calculated order, spins are parallel out to 2.74 Å, and opposed in 1/5 of the Co–Co pairs at 2.87 Å and in none at 3.97 Å. The real crystal's pattern can be another.", "Spin–orbit coupling is added to the collinear state by second variation. In r²SCAN the spin moments within atomic spheres are Mn ±2.93, Co ±1.16 μB. The magnetic atoms are taken to be those of Mn and Co.", "The spins lie in the plane at right angles to c. Along c they cost 0.050 meV per magnetic atom more, so K = −0.52 MJ/m³, to within about 0.04 from the k-points and how they are summed.", "In meV per magnetic atom, the energy along a less that along c is made of +0.029 from spin–orbit coupling in second variation with smearing, +0.007 from removing the smearing and −0.087 from the dipolar fields between the atoms (without a sample's shape). Half the change in each element's spin–orbit energy is Mn −0.031, Co +0.063, Zn −0.004. That splits what two elements cause together equally between them, and would add up to the first part if second order were exact.", "Orbital moments are means over a site's atoms, projected on orthogonalised (Löwdin) atomic orbitals, in second variation, and positive where parallel to the atom's spin.", "The dipolar part is summed over the spin density of the run without spin–orbit coupling. It leaves out each atom's field on itself, taking an atom to be all the points that lie nearest to it. With touching spheres as the atoms, it would be −0.086 meV per magnetic atom, in place of −0.087.", "In its projected form, r²SCAN sees the spin density only along the direction that is being tested, so a tilt of the spins away from that direction has no exchange field.", "The finest k-mesh has 3,200 points. The directions' energies are summed on it by tetrahedra, which have no smearing but converge more slowly with the k-mesh. The density, the spin and orbital moments and the elements' shares have a Gaussian smearing of 0.1 eV. The PAW data and the cutoff, of 561 eV, are the defaults of the DFT code.", "The remaining notes are on the crystal's structure and ground state.", "The magnetic order is undecided, since the lowest states are too close to rank with confidence."]}, "run_times": {"this_property": ["r²SCAN single point (8 atoms, 400 k-points, spin-polarised): 14 s on 4 vCPUs (Intel Xeon).", "NumPy and SciPy, dipolar sum over the spin density: 3 s on 4 vCPUs (Intel Xeon).", "r²SCAN single point with force-theorem magnetic anisotropy, continued from the converged state (8 atoms, 400 k-points, 3,200-point k-mesh for the non-self-consistent bands, spin-polarised): 2.7 min on 4 vCPUs (Intel Xeon).", "Together these used 12 vCPU-minutes."]}}